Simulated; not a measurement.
{"formula": "Na2CdSi2S6", "space_group": "Cc", "property": "spin–orbit splittings at the band edges", "method": {"name": "r²SCAN with spin–orbit coupling", "program": "dft", "known_error": "In our tests on 11 semiconductors with no atom heavier than tellurium, r²SCAN's split-off energies were typically 5% under the measured ones (in Carrier and Wei, arXiv:cond-mat/0403409), while its gaps are usually too narrow, and its spin splittings have had only one test against measurement (Sakano et al., arXiv:1205.3005)."}, "notes": ["The bands, and so the gap, were made self-consistent with spin–orbit coupling, with no atom moved.", "The remaining notes are on the crystal's structure and ground state.", "The gap in r²SCAN is typically 20 to 30% too narrow, by our tests."], "structure": {"cell": {"a": 7.296, "b": 12.492, "c": 11.449, "beta": 99.04}, "sites": [["Na", "4a", 0, 0.0117, 0], ["Na", "4a", 0.1061, 0.2989, 0.6366], ["Cd", "4a", 0.1664, 0.2502, 0.2873], ["Si", "4a", 0.0376, 0.365, 0.0126], ["Si", "4a", 0.3547, 0.024, 0.7635], ["S", "4a", 0.0991, 0.4348, 0.8494], ["S", "4a", 0.1013, 0.0511, 0.2727], ["S", "4a", 0.2952, 0.3427, 0.1193], ["S", "4a", 0.3492, 0.1822, 0.8172], ["S", "4a", 0.3743, 0.2743, 0.4868], ["S", "4a", 0.392, 0.0013, 0.5795]], "relaxed_in": "r²SCAN", "starting_structure": "a guess, made by putting other elements into another crystal's structure, and relaxing or resizing it with learned potentials"}, "values": {"r²SCAN_gap_without_the_coupling_eV": 3.54, "r²SCAN_gap_with_the_coupling_eV": 3.54, "valence_top_at": "Γ", "conduction_bottom_at": "Γ", "valence_spin_splitting_meV": 4, "valence_spin_splitting_coefficient_α_eV_Å": 0.06, "conduction_spin_splitting_meV": 0, "conduction_spin_splitting_coefficient_α_eV_Å": "under 0.05"}, "ground_state": {"method": "r²SCAN", "program": "dft", "energy_above_hull_meV_per_atom": 2, "magnetic_order": "none"}, "notes_on_the_results": {"notes": ["Without the coupling, neither edge is a threefold level that lies clear of the other bands, so no split-off energy is given.", "Spins at the valence edge: the band's two branches lie 4.0 meV apart. The edge lies 0.048 Å⁻¹ from Γ, where time reversal makes them meet, and under 1 meV higher than the band there. Near Γ they part by 2αk, with a linear coefficient α of 0.06 eV Å along [0 1 0], under 0.05 roughly along [2 0 1], and next to nothing at right angles to both. The spins mix Rashba's pattern with Dresselhaus's. Their component along any one axis makes up at most 60% of their squared length, with each direction of k weighted by its splitting squared. Rashba's pattern makes up 63% of the spins' squared length, with the same weights.", "Spins at the conduction edge: the band's two branches lie within 1 meV of each other. Near Γ they have no splitting that is linear in k, or one with a coefficient under 0.05 eV Å. The fit gives about 0.006, which is too small to be resolved here."]}, "run_times": {"this_property": ["r²SCAN+SOC single point with band energies (22 atoms, 24 k-points, with a search for the band edges over many further k-points): 69 s on 16 vCPUs (AMD EPYC)."]}}